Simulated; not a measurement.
{"formula": "Rb4CaU3S12", "space_group": "Im-3m", "property": "spin–orbit splittings at the band edges", "method": {"name": "r²SCAN with spin–orbit coupling", "program": "dft", "known_error": "In our tests on 11 semiconductors with no atom heavier than tellurium, r²SCAN's split-off energies were typically 5% under the measured ones (in Carrier and Wei, arXiv:cond-mat/0403409), while its gaps are usually too narrow, and its spin splittings have had only one test against measurement (Sakano et al., arXiv:1205.3005)."}, "notes": ["The bands, and so the gap, were made self-consistent with spin–orbit coupling, with no atom moved.", "The crystal has an inversion, which with time reversal keeps every level twofold, so no band's spins are split.", "The remaining notes are on the crystal's structure and ground state.", "The ground state's two gaps alone don't show whether spin–orbit coupling has inverted the bands.", "With spin–orbit coupling a gap in r²SCAN+rVV10 is usually too narrow, unless the bands are inverted, so it needn't be nearer the real one than the gap without."], "caution": "Some of these results are doubtful; see the notes after them.", "values": {"r²SCAN_gap_without_the_coupling_eV": 0.62, "r²SCAN_gap_with_the_coupling_eV": 0.3, "valence_top_at": "H", "conduction_bottom_at": "Γ", "valence_split_off_energy_eV": 0.046, "valence_spin_splitting_meV": 0, "valence_spin_splitting_coefficient_α_eV_Å": 0, "conduction_spin_splitting_meV": 0, "conduction_spin_splitting_coefficient_α_eV_Å": 0}, "structure": {"cell": {"a": 10.358}, "sites": [["Rb", "8c", 0.25, 0.25, 0.25], ["Ca", "2a", 0, 0, 0], ["U", "6b", 0, 0.5, 0.5], ["S", "12d", 0.25, 0, 0.5], ["S", "12e", 0.2647, 0, 0]], "relaxed_in": "r²SCAN+rVV10", "starting_structure": "a calculated one from the Alexandria database"}, "ground_state": {"method": "r²SCAN+rVV10", "program": "dft", "energy_above_hull_meV_per_atom": 62, "magnetic_order": "none"}, "notes_on_the_results": {"notes": ["In so narrow a gap the coupling may have inverted the bands, which this calculation doesn't check.", "Without the coupling, the valence edge at H is a threefold level. With it, the edge there is fourfold, counting spins, and a twofold level lies 46 meV lower, which is the split-off energy.", "Without the coupling, the conduction edge at Γ is a threefold level. With it, the second pair of levels there lies 150 meV higher than the first, and the third 150 meV higher. The closest fit to one threefold level has a split-off energy of 150 meV. That doesn't count as a value, since without the coupling another level lies only 132 meV beyond it, and may be among those pairs.", "The remaining notes are on the crystal's structure and ground state.", "At its size, the gap in r²SCAN+rVV10 is typically 20 to 40% too narrow, by our tests, and can be under half the real one."]}, "run_times": {"this_property": ["r²SCAN single point, 2 runs (20 atoms): 5 s (3×3×3 k-mesh) and 10 s (5×5×5 k-mesh) on 4 vCPUs (AMD EPYC).", "r²SCAN single point with band energies (20 atoms, 4×4×4 k-mesh, bands at 20 k-points): 12 s on 16 vCPUs (Intel Xeon).", "r²SCAN single point with band energies (20 atoms, 4×4×4 k-mesh, bands at 4 k-points): 12 s on 4 vCPUs (AMD EPYC).", "r²SCAN+SOC single point with band energies (20 atoms, 3×3×3 k-mesh, with a search for the band edges over many further k-points): 22 s on 16 vCPUs (Intel Xeon).", "Together these used 11 vCPU-minutes."]}}